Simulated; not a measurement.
{"formula": "La16Ni8O33", "space_group": "I-4", "property": "relaxed structure and formation energy", "method": {"name": "r²SCAN", "program": "dft", "known_error": "On oxides and halides in our tests, it missed measured formation enthalpies by 0.07 eV per atom and volumes by 1% on average. Its competing phases and elements may have used any of our builds. Put on one zero, their energies agreed within 0.13 meV per atom in nine of ten, but about one magnetic run in fifty ended in another state."}, "notes": ["The hull is built from a list of measured and predicted phases of these elements, in the same method. Most of those were relaxed by a learned potential and then loosely by DFT, which in a few left the potential's cell as it was.", "In our tests the cohesive energies of 22 transition metals missed by 0.4 eV per atom on average, and a compound carries its elements' errors in proportion.", "A label such as La1 counts that element's sites, in the structure's order.", "The formation energy is relative to double hcp La, ferromagnetic fcc Ni and O₂ molecules.", "Without a U, r²SCAN can turn an insulating oxide or halide with moments into a metal.", "r²SCAN can give a metal moments that are too large, or that the real one lacks, and can choose the wrong order."], "caution": "Some of these results are doubtful; see the notes after them.", "values": {"formation_energy_eV_per_atom": -2.939, "energy_above_hull_meV_per_atom": 10, "cohesive_energy_eV_per_atom": 6.34, "band_gap_eV": 0.0, "states_at_fermi_level_per_eV_per_atom": 0.006, "unenhanced_sommerfeld_coefficient_mJ_per_K2_per_mol_of_atoms": 0.015, "density_g_per_cm3": 7.06, "volume_Å3_per_atom": 13.28, "magnetic_order": "ferrimagnetic", "kind_of_order_is_decided_in_this_method": false, "net_moment_μB_per_formula_unit": 0.0, "dimensions_of_bonding": 3, "is_polar": false, "nearest_neighbours_Å": {"Ni–O": 1.92, "La–O": 2.33}, "neighbours": {"La1 and La3": "9 O at 2.36 to 2.93 Å", "La2": "9 O at 2.35 to 3.06 Å", "La4": "10 O at 2.33 to 3.19 Å", "Ni1 and Ni2": "6 O at 1.92 to 2.26 Å [NiO₆ octahedron, uneven bonds, angles 85 to 97°]", "O1": "4 La at 2.33 Å", "O2, O3, O5, O10 and O11": "2 Ni at 1.92 to 1.97 Å (171 to 176° apart) and 4 La at 2.52 to 2.72 Å", "O4": "2 Ni at 1.94 Å (163° apart) and 4 La (2 at 2.44 and 2 at 2.80 Å)", "O6": "1 Ni at 2.16 Å and 5 La (3 at 2.36 to 2.52 and 2 at 2.93 to 3.19 Å)", "O7, O8 and O9": "1 Ni at 2.16 to 2.26 Å and 5 La at 2.35 to 3.06 Å"}, "shortest_distances_of_other_pairs_Å": {"La–Ni": 3.21, "La–La": 3.49, "Ni–Ni": 3.83}, "lowest_mixture_of_other_formulas": [{"formula": "La2NiO4", "space_group": "Cmce", "share_of_atoms": 0.491, "formation_energy_eV_per_atom": -2.968, "structure_is_from": "the Materials Project"}, {"formula": "La3Ni2O7", "space_group": "Cmcm", "share_of_atoms": 0.421, "formation_energy_eV_per_atom": -2.772, "structure_is_from": "the Materials Project"}, {"formula": "La2O3", "space_group": "P-3m1", "share_of_atoms": 0.088, "formation_energy_eV_per_atom": -3.683, "structure_is_from": "the Materials Project"}], "energy_above_that_mixture_meV_per_atom": 10}, "structure": {"cell": {"a": 7.75, "c": 25.203}, "sites": [["La", "8g", 0.0018, 0.2559, 0.4443], ["La", "8g", 0.0073, 0.2447, 0.306], ["La", "8g", 0.0044, 0.2491, 0.8069], ["La", "8g", 0.01, 0.7551, 0.9466], ["Ni", "8g", 0.0005, 0.7471, 0.1258], ["Ni", "8g", 0.0011, 0.2509, 0.6237], ["O", "2a", 0, 0, 0], ["O", "4e", 0, 0, 0.1204], ["O", "4e", 0, 0, 0.3723], ["O", "4f", 0, 0.5, 0.1374], ["O", "4f", 0, 0.5, 0.6267], ["O", "8g", 0.0143, 0.3068, 0.0417], ["O", "8g", 0.025, 0.2476, 0.5384], ["O", "8g", 0.0237, 0.748, 0.7131], ["O", "8g", 0.0223, 0.7661, 0.2134], ["O", "8g", 0.2461, 0.2539, 0.8801], ["O", "8g", 0.2526, 0.2501, 0.1309]], "relaxed_in": "r²SCAN", "before_relaxation": {"source": "a calculated one from the Materials Project", "space_group": "I-4", "cell": {"a": 7.761, "c": 25.401}, "sites": [["La", "8g", 0.001, 0.2568, 0.4447], ["La", "8g", 0.0068, 0.2454, 0.3061], ["La", "8g", 0.0067, 0.2503, 0.8068], ["La", "8g", 0.0099, 0.7523, 0.9471], ["Ni", "8g", 0.0004, 0.748, 0.1258], ["Ni", "8g", 0.001, 0.2506, 0.6241], ["O", "2a", 0, 0, 0], ["O", "4e", 0, 0, 0.1214], ["O", "4e", 0, 0, 0.3724], ["O", "4f", 0, 0.5, 0.1358], ["O", "4f", 0, 0.5, 0.6275], ["O", "8g", 0.0136, 0.3067, 0.0403], ["O", "8g", 0.0235, 0.2499, 0.5375], ["O", "8g", 0.0228, 0.7493, 0.7142], ["O", "8g", 0.0236, 0.761, 0.2142], ["O", "8g", 0.2472, 0.251, 0.8793], ["O", "8g", 0.2496, 0.2497, 0.13]]}}, "notes_on_the_results": {"notes": ["DFT reaches this structure both by itself and after a learned potential has taken the relaxation's first steps. No distortion of lower symmetry was looked for, except any that an order of spins or orbitals brings, so the crystal may be unstable against one.", "The states at the Fermi level are averaged over about 0.1 eV. The mesh of k-points doesn't resolve so few, so they and the Sommerfeld coefficient are only rough.", "Another order lies about as low in the rougher runs, and the net moment is small, so the kind of order isn't decided.", "In r²SCAN+U the crystal comes out ferromagnetic instead.", "Through their 9 O, La1 to La3 each share faces with 5 La and 4 Ni, edges with 4 La, and corners with 8 La and 1 Ni. Through its 10 O, La4 shares faces with 7 La and 4 Ni, edges with 2 La, and corners with 8 La and 1 Ni. Through its 6 O, each Ni shares faces with 8 La, and corners with 2 La and 4 Ni (Ni–O–Ni 163 to 176°).", "No other structure of this formula was found to lie lower.", "Its opposed Ni moments are equal, as in an antiferromagnet, and it counts as ferrimagnetic only because the cell that was calculated lacks the symmetry that relates their sites in the structure that is given.", "In its magnetic order, a distortion shifts atoms by up to 0.03 Å, which is averaged out in the structure that is given. Before that averaging, half of Ni2 has 6 O (4 at 1.91 to 1.92 and 2 at 2.16 to 2.26 Å) and half has 6 O at 1.92 to 2.26 Å; half of Ni1 has 6 O at 1.92 to 2.22 Å and half has 6 O at 1.95 to 2.22 Å.", "Any gap is under 0.05 eV, as the valence and conduction bands touch or nearly do. They are at most 0.04 eV apart."]}, "run_times": {"relaxation_and_ground_state": ["The learned potential PET-OMat, first guess at the structure, which DFT may not use (57 atoms): 14 s on 4 vCPUs (Intel Xeon).", "r²SCAN single point, 15 runs: from 35 s (57 atoms, 36 k-points, light settings) to 11 min (114 atoms, 18 k-points, spin-polarised, light settings) on 4 vCPUs, summing to 51 min.", "r²SCAN single point, 38 runs (spin-polarised): from 44 s (57 atoms, 36 k-points, light settings) to 4.7 min (57 atoms, 147 k-points) on 16 vCPUs, summing to 56 min.", "r²SCAN single point, 6 runs (57 atoms, 36 k-points, spin-polarised, light settings): 5 to 6 s each on one H100 GPU, summing to 33 s.", "r²SCAN relaxation, 8 runs (57 atoms, spin-polarised): from 52 s (3×3×3 k-mesh, 5 steps) to 22 min (75 k-points, 7 steps) on 16 vCPUs (AMD EPYC), summing to 51 min.", "r²SCAN single point with band energies, 2 runs (57 atoms, 72 k-points, spin-polarised): 4.0 min (bands at 29 k-points) and 24 min (bands at 153 k-points) on 16 vCPUs.", "r²SCAN single point with band energies (57 atoms, 72 k-points, bands at 30 k-points, spin-polarised): 10 s on one H100 GPU.", "Together these used 39 vCPU-hours and 43 s of an H100."]}}